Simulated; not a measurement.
{"property": "capture of carriers at a defect's level", "host": "zinc-blende InP", "formula": "InP", "space_group": "F-43m", "defect": "an interstitial P", "symbol": "P_i", "level": "(0/-1)", "series": ["Capture at the levels of P_i in zinc-blende InP", "Capture at the (0/-1) level of P_i in zinc-blende InP, alone and with a neighbouring defect", "Capture at the (0/-1) level of interstitials in zinc-blende InP", "Capture at the (0/-1) level of interstitial P, in several hosts"], "method": "Every value is calculated by DFT, and not measured, in our plane-wave PAW DFT code. Each is under its method's name: the screened hybrid HSE06; DD-r²SCAN, which is r²SCAN with a share of 1/ε∞ = 0.103 of unscreened exact exchange; the middle-range hybrid HISS; or plain r²SCAN, whose gap is too narrow. The cell has 216 sites, on r²SCAN's lattice, with one mean-value k-point and smooth cutoffs centred on 300 eV (HSE06 and HISS) and 360 eV (DD-r²SCAN and r²SCAN). Each charge's start came from a search of many sites, shapes and spins in r²SCAN and HSE06. HSE06 relaxed those starts. To find two states that a downhill path joins, one charge's structure is then given the other charge and relaxed. Each method relaxed both states at those spins, and followed each along the line through the minima, with closed shells kept unpolarised. Lower electronic states were searched for at both minima's structures, and not at the other points. The points take a looser SCF tolerance than the default, which moved a test's energy by under 0.2 meV. Where the carrier leaves its orbital on the defect, the difference of the two curves is extended as a straight line. Levels have Kumagai and Oba's correction (Phys. Rev. B 89, 195205), and count from that method's own band edges. The ions beyond the cell are added, as a second vibration that a point charge displaces, to the relaxation energies, Huang–Rhys factors, light, barriers and cross-sections. Cross-sections follow Alkauskas, Yan and Van de Walle (Phys. Rev. B 90, 075202), on each method's anharmonic curves. All take HSE06's electron–phonon coupling with the bands within 26 meV of the edge, uncorrected for the cell's charge, and a point charge's Sommerfeld factor at HSE06's harmonic mean mass. That analysis is by our own code. There is no spin–orbit coupling, dispersion term, vibrational entropy or narrowing of the gap by vibrations.", "lab_check": {"result": "This kind missed most of the marks that were set before it was compared with measurements. Only its levels passed. The figures are HSE06's, mostly for Si, Ge and GaN, and no gate oxide or silicon nitride was checked.", "levels": "Passed in HSE06 and DD-r²SCAN, and missed in the other two. 55 of 57 were found, and missed by 0.13 eV on average (10% of the gap), and by up to 0.67. DD-r²SCAN's missed by 0.13, HISS's by 0.18 and r²SCAN's by 0.28. Differences within a host missed by 0.14 eV, which is 90% of their mean size, though those over 0.2 eV had the right sign in 93% of pairs. The only three in oxides (Ga₂O₃ and ZnO) were all about 0.4 eV too shallow (34 to 71% of their depth). HSE06's gaps of GaN and AlN are 8% too narrow, and the other hybrids' 5 to 16% too wide. Oxides' gaps may be further off.", "relaxation_energies": "Missed. 20 were too large by 0.17 eV on average (53% of the measured mean), as an offset and not a factor, and the other hybrids' were larger still. In GaN about 0.07 eV of that comes from how the measured ones are defined. Changes within a host were good to 28%, and those over 0.1 eV had the right sign in 96% of pairs. Ten phonon energies were 37% too low, largely as they leave out the ions beyond the cell.", "light": "Missed. All 16 energies were too low, by 0.45 eV on average (17%; DD-r²SCAN's missed by 12% and HISS's by 11%) and by up to 1.3 in ZnO, though changes over 0.2 eV within a host all had the right sign. Ten widths in GaN were within 11% on average, but their order was unreliable.", "cross_sections": "Missed badly. 30 of 44 got a value. The 16 that release under three times their relaxation energy were off by a median factor of 10, and by up to 10⁵. The other 14 were off by a median factor of about 6,000, and by up to 10¹⁰ or more, nearly all too low, as were all 7 at attractive centres.", "barriers": "Missed. The cross-sections' own had a value for only 11, which missed by 0.02 eV on average, or as much as their size. Of the 16 classical barriers on the curves, 8 were under 0.1 eV, and the rest were 0.12 to 2.3 eV. So a high barrier or a small cross-section here doesn't show that the real capture is slow."}, "known_error": "A random sample, of 69 levels of 25 defects, was repeated in HSE06 in a cell about twice as large, at one k-point. In gaps over 2 eV the levels moved by 0.3% of the gap on average, the relaxation energies by 1.5% of their mean and the barriers by 5% of theirs. In narrower gaps those were 1.3%, 7% and 27%, the last mostly in a few cases. Cross-sections typically moved under twofold, but at worst by over 10⁵ (in Ge). By the later, fuller set of those repeats, about one in nine distances between the minima, and one in seven Huang–Rhys factors, moved by 10% or more. Searching 26 crossings in all coordinates changed their barriers by about 20% of their mean, and lowered 5 by over 0.1 eV. In a small cell, VASP's HSE06 repeated 172 sums of the two relaxation energies to 0.3% of their mean in the wider gaps, and to 0.5% in the narrower. In one more it ended in another electronic state, and was 55% higher. A barrier that rests on an extended curve is rough. Searching 47 defects again, with three times the random moves, found a state that was over 0.1 eV lower at 5 of their 154 stable charges (3%), all in oxides.", "definitions": "Q is the mass-weighted distance along the straight line from the higher charge's minimum (x = 0) to the lower's (x = 1). A charge's relaxation energy is its energy at the other's structure above its own minimum. Its phonon energy is from the cell's curvature along Q about that minimum, and its Huang–Rhys factor counts the phonons in its relaxation. A barrier on the curves is the least classical energy at which the two states meet, with the carrier at its band's edge. Tunnelling or a crossing off the line can make a real activation energy far lower, and a repulsive centre's field adds to it. Marcus's is (released − λ)²/4λ, for the mean relaxation energy λ, where the two are within twofold. A capture is inverted if it releases more than the final charge's relaxation energy. Light's energies are vertical ones, between the level and that band's edge. They're given where they lie in the gap and both charges keep the carrier on the defect, and don't show that it glows. A width is at half height, for a Gaussian. It takes one vibration along the line for all those in the cell, and so is narrower than they would give wherever soft and stiff ones both take part. A cross-section is for direct capture by many phonons alone, into one final structure, and is the coefficient over √(3kT/m), with the density-of-states mass. It leaves out capture through excited or hydrogen-like states, other vibrations, Auger capture and light, so a real one can be far larger. The carrier is taken to be in its band, though many oxides trap holes by themselves. A host's atom between the sites, with an empty site beside it, has sometimes just swung aside by about 1 Å, with its bonds whole. A small v is a vacancy.", "notes_with_values_in_HSE06_unless_they_name_another_method": ["Some of these results are doubtful; see the notes after them."], "band_gap_eV": {"HSE06": 1.35, "DD-r²SCAN": 1.48, "HISS": 1.73, "r²SCAN": 1.03}, "level_above_valence_band_eV": {"HSE06": 1.3, "DD-r²SCAN": 1.33, "HISS": 1.52, "r²SCAN": 1.06}, "distance_between_the_minima_u½Å": {"HSE06": 7.97, "DD-r²SCAN": 7.87, "HISS": 8.17, "r²SCAN": 7.75}, "longest_move_of_an_atom_Å": {"HSE06": 0.4, "DD-r²SCAN": 0.39, "HISS": 0.44, "r²SCAN": 0.37}, "part_of_each_relaxation_energy_from_ions_beyond_the_cell_eV": 0.03, "states": [{"charge": 0, "net_spin_μB": 1, "structure_in_HSE06": "One P lies between the sites, with 1 P at 2.13 Å and 3 In at 2.45 to 2.95 Å. Of the host's other atoms, these have drawn apart: In–P from 2.56 to 3.92 Å.", "relaxation_energy_eV": {"HSE06": 0.34, "DD-r²SCAN": 0.33, "HISS": 0.38, "r²SCAN": 0.3}, "phonon_energy_meV": {"HSE06": 8, "DD-r²SCAN": 8, "HISS": 9, "r²SCAN": 7}, "Huang_Rhys_factor": {"HSE06": 40.0, "DD-r²SCAN": 39.0, "HISS": 39.0, "r²SCAN": 37.0}}, {"charge": -1, "net_spin_μB": 0, "structure_in_HSE06": "One P lies between the sites, with 1 P at 2.18 Å and 2 In at 2.45 to 2.49 Å. One P lies between the sites, with 1 P at 2.18 Å and 2 In at 2.45 to 2.49 Å. A 4-fold site of P is empty, 1.21 Å from the P and 1.22 Å from the P. Those two atoms are 2.18 Å apart.", "relaxation_energy_eV": {"HSE06": 0.32, "DD-r²SCAN": 0.32, "HISS": 0.36, "r²SCAN": 0.29}, "phonon_energy_meV": {"HSE06": 12, "DD-r²SCAN": 12, "HISS": 13, "r²SCAN": 11}, "Huang_Rhys_factor": {"HSE06": 25.0, "DD-r²SCAN": 25.0, "HISS": 26.0, "r²SCAN": 24.0}}], "electron_capture": {"reaction": "P_i(0) + e⁻ → P_i(-1)", "centre": "neutral", "energy_released_eV": {"HSE06": 0.05, "DD-r²SCAN": 0.15, "HISS": 0.21, "r²SCAN": -0.03}, "barrier_on_the_curves_eV": {"HSE06": 0.1, "DD-r²SCAN": 0.06, "HISS": 0.06, "r²SCAN": 0.11}, "Marcus's_barrier_eV": {"HSE06": 0.06, "DD-r²SCAN": 0.02, "HISS": 0.02, "r²SCAN": 0.09}, "absorbed_light_that_frees_the_carrier_eV": {"HSE06": 0.39, "DD-r²SCAN": 0.47, "HISS": 0.59, "r²SCAN": 0.27}, "direct_multiphonon_cross_section_at_300_K_cm²": {"HSE06": 1.6e-17, "DD-r²SCAN": 1.5e-16, "HISS": 2.1e-16, "r²SCAN": 4.6e-18}, "its_range_among_the_hybrids_in_decades": 1.1, "in_HSE06": {"coupling_eV_per_u½Å": 0.0035, "coupling_taken_at": "P_i(-1)", "Sommerfeld_factor_at_300_K": 1.0, "coefficient_at_300_K_cm³_per_s": 6.7e-10, "cross_section_cm²": {"150 K": 9.6e-19, "450 K": 3.7e-17}, "its_activation_energy_near_300_K_eV": 0.07}}, "hole_capture": {"reaction": "P_i(-1) + h⁺ → P_i(0)", "centre": "attractive", "energy_released_eV": {"HSE06": 1.3, "DD-r²SCAN": 1.33, "HISS": 1.52, "r²SCAN": 1.06}, "barrier_rests_on_an_extended_curve_in": "HSE06, DD-r²SCAN, HISS and r²SCAN", "barrier_on_the_curves_eV": {"HSE06": "1.6 to over 2.5, by where the extension begins", "DD-r²SCAN": "1.9 to over 2.5, by where the extension begins", "HISS": 2.36, "r²SCAN": "1.1 to 1.9, by where the extension begins"}, "Marcus's_barrier_eV": {"HSE06": 0.7, "DD-r²SCAN": 0.79, "HISS": 0.88, "r²SCAN": 0.5}, "emitted_light_eV": {"HSE06": 0.96, "DD-r²SCAN": 1.01, "HISS": 1.14, "r²SCAN": 0.76}, "its_width_at_0_K_eV": {"HSE06": 0.13, "DD-r²SCAN": 0.13, "HISS": 0.14, "r²SCAN": 0.12}, "doubts_on_the_cross_section": "An attractive centre often captures much faster through its hydrogen-like states.", "direct_multiphonon_cross_section_at_300_K_cm²": {"HISS": "under 1e-24"}, "in_HSE06": {"coupling_eV_per_u½Å": 0.0067, "coupling_taken_at": "P_i(0)", "Sommerfeld_factor_at_300_K": 5.4}}, "agreement_between_methods": {"the_level_lies": {"in the gap's upper half": "HSE06, DD-r²SCAN and HISS", "outside the gap": "r²SCAN"}, "the_electron's_capture_is": {"not inverted": "HSE06, DD-r²SCAN, HISS and r²SCAN"}, "the_hole's_capture_is": {"inverted": "HSE06, DD-r²SCAN, HISS and r²SCAN"}, "range_of_λ_among_the_hybrids_as_percent_of_its_mean": 14}, "atoms_in_HSE06": {"orbital_that_takes_the_carrier": "By Löwdin's projections at x = 0.5 and one k-point, which can make like atoms differ, it has 38% on P1 (mostly p) and 25% on P2 (mostly p), and 3% on the half of the atoms that is furthest from the defect.", "bonds_and_near_distances_that_change_most_Å_from_0_to_-1": ["In2–P1 2.942 → 2.485", "In2–P2 2.621 → 3.055", "In3–P2 2.619 → 2.486", "In3–P1 2.946 → 3.047", "In2–P4 2.531 → 2.606", "In4–P2 2.520 → 2.448"], "columns": "atom | place at x = 0, in Å from the defect's middle | move to x = 1, in Å | moments at x = 0 and 1, in μB | Bader charges likewise", "nearest_atoms": ["P1 | 0.00 0.00 0.00 | 0.38 -0.12 -0.04 | 0.47 0.00 | -0.48 -0.71", "P2 | 1.50 -0.05 -1.51 | 0.04 -0.07 -0.37 | 0.17 0.00 | -0.71 -0.71", "In1 | -0.76 2.19 0.77 | 0.19 -0.18 -0.06 | 0.03 0.00 | 0.92 0.94", "In2 | 2.61 -1.25 0.55 | -0.15 0.12 0.30 | 0.04 0.00 | 1.02 1.01", "In3 | -0.54 -1.25 -2.61 | 0.00 0.12 -0.15 | 0.04 0.00 | 1.02 1.01", "P3 | -2.16 0.49 2.16 | 0.09 -0.05 -0.04 | 0.01 0.00 | -0.97 -0.97", "In4 | 2.55 2.00 -2.54 | -0.06 0.02 -0.08 | 0.01 0.00 | 0.96 0.94", "P4 | 4.03 -2.67 -0.99 | -0.18 0.17 0.12 | 0.03 0.00 | -0.96 -0.94"]}, "curves_in_HSE06": {"columns": "x | Q in u½Å | the cell's energy in eV above its own minimum, of P_i(0) | of P_i(-1). Brackets mark a point that the curve leaves out, as one charge's electrons are changing their state there or before it, and a dash one that wasn't obtained.", "points": ["-1.78 | -14.20 | 2.555 | –", "-1.32 | -10.51 | 1.388 | (1.759)", "-0.90 | -7.20 | 0.610 | 0.924", "-0.67 | -5.34 | 0.312 | 0.613", "0.00 | 0.00 | 0.000 | 0.294", "0.25 | 1.99 | 0.023 | 0.252", "0.50 | 3.99 | 0.073 | 0.166", "0.75 | 5.98 | 0.157 | 0.056", "1.00 | 7.97 | 0.314 | 0.000", "1.42 | 11.36 | (0.859) | 0.250", "1.64 | 13.09 | (1.304) | 0.616", "1.94 | 15.47 | – | 1.400", "2.26 | 18.02 | – | 2.573"]}, "host_crystal": {"primitive_cell_Å": ["2.9534 -2.9534 0.0000", "-2.9534 0.0000 -2.9533", "2.9534 2.9534 0.0000"], "supercell_matrix": [[-3, -6, -3], [-3, 0, 3], [-3, 0, -3]], "nearest_image_Å": 17.7, "means_over_directions_in_r²SCAN": {"optical_permittivity": 9.74, "static_permittivity": 12.7, "mean_longitudinal_optical_phonon_meV": 42}, "masses_of_one_band_and_valley_in_HSE06": {"electron": {"density_of_states": 0.081, "harmonic_mean": 0.081}, "hole": {"density_of_states": 0.68, "harmonic_mean": 0.17}}}, "notes_on_the_results": {"notes_with_values_in_HSE06_unless_they_name_another_method": ["In HSE06, DD-r²SCAN and r²SCAN the range of the hole's barrier includes an extension from a point at which two orbitals seem to mix, which tends to be too high.", "In r²SCAN the level lies outside the gap, so one of the two charges would give up its carrier to a band.", "In this host bonds that should be equal can come out slightly unequal. "]}, "run_times": ["HSE06 relaxation and search for lower electronic states in our DFT code, 3 runs (217 atoms): 30 to 41 s each on one H100.", "HSE06 in our DFT code: both charges' relaxations, the points of both curves, and the searches for lower electronic states (217 atoms): 261 s on one H100.", "HSE06 relaxation of the perfect supercell, and band edges in the primitive cell, in our DFT code (216 atoms): 16 s on one H200.", "HSE06 electron–phonon couplings with the band edges in our DFT code (217 atoms): 214 s on one H100.", "DD-r²SCAN in our DFT code: both charges' relaxations, the points of both curves, and the searches for lower electronic states (217 atoms): 358 s on one H100.", "DD-r²SCAN relaxation of the perfect supercell, and band edges in the primitive cell, in our DFT code (216 atoms): 21 s on one H200.", "HISS in our DFT code: both charges' relaxations, the points of both curves, and the searches for lower electronic states (217 atoms): 307 s on one H100.", "HISS relaxation of the perfect supercell, and band edges in the primitive cell, in our DFT code (216 atoms): 27 s on one H200.", "r²SCAN in our DFT code: both charges' relaxations, the points of both curves, and the searches for lower electronic states (217 atoms): 2,392 s on 32 vCPUs (AMD EPYC 9755).", "r²SCAN relaxation of the perfect supercell, and band edges in the primitive cell, in our DFT code (216 atoms): 27 s on 32 vCPUs (AMD EPYC)."]}